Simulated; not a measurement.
{"formula": "Ti3Fe4Zn", "space_group": "P4/mmm", "property": "relaxed structure and formation energy", "method": {"name": "r²SCAN", "program": "dft", "known_error": "On magnetic metals in our tests, it missed measured formation enthalpies by 0.08 eV per atom and volumes by 2% on average. Its competing phases and elements may have used any of our builds. Put on one zero, their energies agreed within 0.13 meV per atom in nine of ten, but about one magnetic run in fifty ended in another state."}, "notes": ["A learned potential took the relaxation's first steps, and DFT finished it. No distortion of lower symmetry was looked for, except any that an order of spins or orbitals brings, so the crystal may be unstable against one.", "The hull is built from a list of measured and predicted phases of these elements, in the same method. Most of those were relaxed by a learned potential and then loosely by DFT, which in a few left the potential's cell as it was.", "In our tests the cohesive energies of 22 transition metals missed by 0.4 eV per atom on average, and a compound carries its elements' errors in proportion.", "The states at the Fermi level are averaged over about 0.1 eV.", "A label such as Ti1 counts that element's sites, in the structure's order.", "The formation energy is relative to ω-Ti (lower in r²SCAN than its usual form), ferromagnetic bcc Fe and hcp Zn.", "Our list of phases has no other structure of this formula, so none was compared.", "r²SCAN puts the magnetic metals Cr, Fe and Co too low in energy beside many of their compounds, so one that has been made can seem unstable, most of all where that element is among its competing phases. In our tests, the formation energies of CoSb, Co₂P, Zr₂Co, HfCo₂, FeGe, FeSi and Cr₃Si lay about 0.1 to 0.2 eV per atom above measured ones, but those of Pt's alloys with Cr or Fe (CrPt₃, FePt, FePt₃ and Fe₃Pt) lay about as far below.", "r²SCAN can give a metal moments that are too large, or that the real one lacks, and can choose the wrong order."], "values": {"formation_energy_eV_per_atom": -0.118, "energy_above_hull_meV_per_atom": 116, "cohesive_energy_eV_per_atom": 4.39, "band_gap_eV": 0.0, "states_at_fermi_level_per_eV_per_atom": 0.5, "unenhanced_sommerfeld_coefficient_mJ_per_K2_per_mol_of_atoms": 1.19, "density_g_per_cm3": 6.66, "volume_Å3_per_atom": 13.47, "magnetic_order": "ferrimagnetic", "kind_of_order_is_decided_in_this_method": true, "net_moment_μB_per_formula_unit": 4.68, "dimensions_of_bonding": 3, "is_polar": false, "nearest_neighbours_Å": {"Fe–Zn": 2.55, "Ti–Fe": 2.6}, "neighbours": {"Ti1": "8 Fe at 2.62 Å and 6 Ti (2 at 2.97 and 4 at 3.05 Å)", "Ti2": "8 Fe (4 at 2.60 and 4 at 2.61 Å), 1 Zn at 2.84 Å and 5 Ti (1 at 2.97 and 4 at 3.05 Å)", "Fe1": "8 Ti (4 at 2.61 and 4 at 2.62 Å) and 6 Fe (1 at 2.94, 1 at 2.99 and 4 at 3.05 Å)", "Fe2": "4 Zn at 2.55 Å, 4 Ti at 2.60 Å and 2 Fe at 2.75 and 2.94 Å", "Zn": "8 Fe at 2.55 Å and 2 Ti at 2.84 Å"}, "shortest_distances_of_other_pairs_Å": {"Zn–Zn": 3.05}, "lowest_mixture_of_other_formulas": [{"formula": "TiFe2", "space_group": "Fd-3m", "share_of_atoms": 0.562, "formation_energy_eV_per_atom": -0.218, "structure_is_by_analogy": true}, {"formula": "TiFe", "space_group": "Pm-3m", "share_of_atoms": 0.25, "formation_energy_eV_per_atom": -0.228, "structure_is_from": "the Materials Project"}, {"formula": "TiZn2", "space_group": "P6_3/mmc", "share_of_atoms": 0.188, "formation_energy_eV_per_atom": -0.29, "structure_is_from": "the Materials Project"}], "energy_above_that_mixture_meV_per_atom": 116}, "structure": {"cell": {"a": 3.045, "c": 11.619}, "sites": [["Ti", "1a", 0, 0, 0], ["Ti", "2g", 0, 0, 0.2556], ["Fe", "2h", 0.5, 0.5, 0.1287], ["Fe", "2h", 0.5, 0.5, 0.3818], ["Zn", "1b", 0, 0, 0.5]], "relaxed_in": "r²SCAN", "before_relaxation": {"source": "a calculated one from the Alexandria database", "space_group": "P4/mmm", "cell": {"a": 2.962, "c": 11.567}, "sites": [["Ti", "1a", 0, 0, 0], ["Ti", "2g", 0, 0, 0.257], ["Fe", "2h", 0.5, 0.5, 0.1257], ["Fe", "2h", 0.5, 0.5, 0.3753], ["Zn", "1b", 0, 0, 0.5]]}}, "notes_on_the_results": {"notes": ["The TiFe₂ in the mixture lies 7 meV per atom below a measured form, which is in space group P6_3/mmc (COD 1539904)."]}, "run_times": {"relaxation_and_ground_state": ["The learned potential PET-OMat, first guess at the structure, which DFT may not use (8 atoms): 7 s on 4 vCPUs (Intel Xeon).", "r²SCAN single point, 2 runs (8 atoms, spin-polarised): 27 s (98 k-points) and 51 s (256 k-points, light settings) on 4 vCPUs (Intel Xeon).", "r²SCAN relaxation, 4 runs (spin-polarised): from 12 s (8 atoms, 392 k-points, 8 steps) to 39 s (8 atoms, 392 k-points, 12 steps) on 16 vCPUs, summing to 1.9 min.", "r²SCAN single point, 52 runs: from 11 s (8 atoms, 288 k-points, spin-polarised, light settings) to 2.6 min (16 atoms, 144 k-points, spin-polarised, light settings) on 4 vCPUs, summing to 44 min.", "r²SCAN single point, 11 runs (16 atoms, spin-polarised): from 10 s to 33 s (both of those: 144 k-points, light settings) on 16 vCPUs (Intel Xeon), summing to 3.7 min.", "r²SCAN single point with band energies (8 atoms, 768 k-points, bands at 196 k-points, spin-polarised): 23 s on 16 vCPUs (Intel Xeon).", "Together these used 4.6 vCPU-hours."]}}